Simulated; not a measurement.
{"title": "Later ligand exchange, on α-cristobalite SiO₂(101) with 4.9 single silanols per nm²: first SiH₃(NiPr₂) binds at O–H and loses NiPr₂ as HNiPr₂; and in this step the grafted group loses H as H₂ to another O–H", "sort": "later ligand exchange", "process": "Steps of this sort occur in a precursor's half-cycle of atomic layer deposition. These molecules and this surface are one of many combinations that were calculated for comparison, and need not be a working process.", "equation": "O–H* + O–SiH₃* → (O)₂SiH₂* + H₂", "notation": "A star marks what is bound to the surface. The atoms before a grafted atom count the surface's hydrogens that its ligands have taken, and it may be bonded to more. NiPr₂ is diisopropylamido.", "surface": "α-cristobalite SiO₂(101) with 4.9 single silanols per nm², carrying the product of O–H* + SiH₃(NiPr₂) → O–SiH₃* + HNiPr₂. Its Si atom is bonded to one O of the face's own", "molecules": ["SiH₃(NiPr₂), (diisopropylamino)silane (DIPAS)", "H₂, hydrogen"], "series": [{"series": "on several surfaces: first SiH₃(NiPr₂) binds at X–H and loses NiPr₂ as HNiPr₂; and in this step the grafted group loses H as H₂ to another X–H", "what_changes": "the surface", "here": "α-cristobalite SiO₂(101) with 4.9 single silanols per nm²"}], "method": {"slab": "The slab was cut from the bulk crystal, with two sheets of tetrahedra. Its lowest layers are held at the bulk's places, and their cut bonds are capped with H. Its top was annealed with the learned potential PET-MAD-S 1.6, and r²SCAN+rVV10 then chose among several forms. The cell has r²SCAN+rVV10's own lattice constants. For this record DFT relaxed all but the 40 held atoms of the slab's 115 (Si₃₃H₁₈O₆₄), in a periodic cell of 12.86 by 12.86 Å at 99° (1.63 nm²) that is 27.5 Å high. Any DFT that went into making the slab beforehand, as for its lattice constants, was done in our DFT code, another plane-wave PAW code.", "dft": "Plane-wave PAW DFT in VASP 6.6.1, with a cutoff of 500 eV, the Γ point alone, Gaussian smearing of 0.01 eV and a dipole correction. Each gas is one molecule in a box, at the same cutoff. The PAW datasets are VASP's H_GW, O_GW_new and Si, whose projectors are applied in real space on slabs. Structures were converged on r²SCAN+rVV10's own forces, to 0.03 eV/Å unless a doubt says otherwise, by our optimiser, in which a learned potential only chooses the next point. Each energy is then a single point from a fresh start, with its total moment held at a whole number. Where a closed shell on a slab had orbitals that polarise easily, or a narrow gap, a start with opposed moments was tried too, and a triplet if that won, if the gap was narrow or, in r²SCAN+rVV10, if one atom had filled and empty levels close together. A molecule with a small gap was tried at other total moments. Other methods began from r²SCAN+rVV10's moments, and on a slab kept an open shell's total. The lowest state is given, and that search can miss a lower one. The values in HSE06-D3(BJ), rev-vdW-DF2 and RPBE are such single points on r²SCAN+rVV10's structures, and not those methods' own minima or saddles. RPBE has no dispersion term, so can put a state that dispersion binds, as it does a large adsorbed molecule, far too high. Short launches in RPBE start each run, seed its spins, and print the charges of r²SCAN+rVV10's orbitals, which they then hold still. Their energies and forces, of which VASP can warn, aren't used.", "search": "Paths were searched with the potential PET-MAD (PET-MAD-S 1.6, learned from r²SCAN without spin), with D3(BJ) added. From 15 choices of reacting atoms it relaxed 224 poses with the bonds half made, tried to climb from 32 of them to saddles, and drove the bonds from 20 other starts, and found 51 paths, repeats included. The choices were of these sorts: at an OH bonded to one Si, with that group's own hydrogen; at an OH bonded to one Si, whose proton is passed on by an OH bonded to one Si. A second learned potential made 165 further searches for saddles. 9 of the lowest paths were then tried in DFT. The record gives one that runs downhill from the gas if there is one, and otherwise the lowest, preferring those without side reactions. Each saddle has a negative curvature in DFT, and was followed down on both sides. A lower path, or another reaction altogether, may exist.", "clusters": "A value “on a cluster” is the slab's in HSE06-D3(BJ), plus the named method's less HSE06-D3(BJ)'s on H8O2Si2, which is cut from each structure around the reacting atoms, with H on its 4 cut bonds. A gas is its own cluster. Those runs are PySCF's, all-electron and scalar-relativistic (X2C), with density fitting and no counterpoise correction. The functionals are in x2c-TZVPPall with added diffuse functions, and the VV10 and rVV10 terms are evaluated on densities that were converged without them. CCSD(T) is on restricted Hartree–Fock orbitals in x2c-TZVPPall, with a frozen core, and without the empty natural orbitals that MP2 and HSE06 hardly fill. MP2 adds those orbitals and the step to x2c-QZVPPall with diffuse functions, without extrapolating. Whatever the cluster leaves out, such as most of a molecule's binding by dispersion, stays the hybrid's. As a test of the cut, the change from r²SCAN+rVV10 to HSE06-D3(BJ) in the barrier differs by 0.00 eV between cluster and slab, or 0% of that value. In six other cases, ωB97M-V's values on a cluster lay a mean 0.07 eV (6%) from its values on the whole slab in our DFT code, mostly binding more, and 0.19 eV (25%) for one adsorption.", "zero_point_terms": "They are harmonic, from the vibrations of 8 atoms at and around the reacting bonds, with all the others held. Each is for r²SCAN+rVV10's own states, and needn't suit a method whose value is between others. DFT's are from central differences of 0.03 Å, which soften the turning of an X–H, so that a free H₂'s or HF's reads up to about 200i cm⁻¹. "}, "known_errors": ["This sort of step missed our check against measurements. Against 4 measured apparent activation energies, of silanes with silica's OH and of water with Al–CH₃, with zero-point terms added, r²SCAN+rVV10 was off by 0.27 eV on average (31% of their mean size), and too low in 2. On the same structures the error was 0.26 eV (30%) in HSE06-D3(BJ), 0.28 eV (33%) in rev-vdW-DF2, 0.48 eV (56%) in RPBE. Of 5 differences over 0.3 eV between those cases, r²SCAN+rVV10 had the right sign in 3, and was off by 0.45 eV (55%) on average. One reference was measured in supercritical CO₂, and one is our slope through two measured rates. No barrier of a metal precursor, or on a nitride, was checked. As a rough test of energies, one molecule's ligand exchanges in r²SCAN+rVV10 released this share of a whole cycle's measured heat, which includes the film's condensation: 72% for Al₂O₃. These checks, and any counts of repeated searches, are from calculations in our DFT code, another code. On our DFT code's structures for 81 cases, VASP's barriers and energies differed from that code's by a mean 0.016 eV in r²SCAN+rVV10 (1.4% of their mean size), by 0.009 eV or less in HSE06-D3(BJ) and RPBE (under 1%), and by 0.031 eV in rev-vdW-DF2 (3%). In the 38 quickest of 64 cases that were repeated whole, r²SCAN+rVV10's values differed by a median 0.013 eV (1%). But three of those searches ended with another path or site, and had values up to fourfold, or 1.5 eV, apart.", "In 97 random steps of this kind, searched with one potential, a second search with twice the tries found a path more than 0.1 eV lower, or one with no barrier, in 16, where barriers averaged 0.9 eV. Three slower ones hadn't ended, and neither search can find a mechanism that wasn't among its routes.", "In our DFT code, a finer k-mesh moved barriers and reaction energies by under 0.01 eV on average (under 1%), and by 0.17 eV at most.", "Energies are electronic ones, extrapolated to no smearing, with no zero-point, thermal or entropy terms and no spin–orbit coupling. They hold for this slab and coverage, and the slab's size wasn't varied for this case."], "reacting_bonds": {"site_and_mechanism": "at an OH bonded to one Si, with that group's own hydrogen", "bonds_to_form": ["H102–H115", "Si112–O105"], "bonds_to_break": ["O105–H102", "Si112–H115"]}, "outcome": "One saddle was found on the path.", "values": [{"quantity": "barrier", "definition": "The energy of the saddle less that of the surface before the step.", "eV": {"r²SCAN+rVV10": 1.64, "CCSD(T) on a cluster": 1.89, "HSE06-D3(BJ)": 1.73, "rev-vdW-DF2": 1.6, "RPBE": 1.84, "ωB97M-V on a cluster": 1.84}, "agreement": "The slab's 3 methods with dispersion span 0.13 eV, or 8% of r²SCAN+rVV10's value.", "zero_point_term_to_add_eV": {"r²SCAN+rVV10": -0.07}}, {"quantity": "reverse barrier", "definition": "The energy of the saddle less that of the path's end.", "eV": {"r²SCAN+rVV10": 2.34, "CCSD(T) on a cluster": 2.62, "HSE06-D3(BJ)": 2.33, "rev-vdW-DF2": 2.3, "RPBE": 2.39, "ωB97M-V on a cluster": 2.51}, "agreement": "The slab's 3 methods with dispersion span 0.04 eV, or 2% of r²SCAN+rVV10's value.", "zero_point_term_to_add_eV": {"r²SCAN+rVV10": 0.05}}, {"quantity": "reaction energy", "definition": "The energy of the products apart less that of the surface before the step. It's negative where the step releases energy. The surface after was relaxed from this path's end, and may not be in its lowest form.", "eV": {"r²SCAN+rVV10": -0.65, "CCSD(T) on a cluster": -0.66, "HSE06-D3(BJ)": -0.52, "rev-vdW-DF2": -0.65, "RPBE": -0.62, "ωB97M-V on a cluster": -0.61}, "agreement": "The slab's 3 methods with dispersion agree on the sign, and span 0.13 eV, or 20% of r²SCAN+rVV10's value. RPBE, without dispersion, has the same sign as r²SCAN+rVV10.", "zero_point_term_to_add_eV": {"r²SCAN+rVV10": -0.19}}, {"quantity": "reaction energy before anything leaves", "definition": "The energy of the path's end less that of the surface before the step.", "eV": {"r²SCAN+rVV10": -0.7, "CCSD(T) on a cluster": -0.72, "HSE06-D3(BJ)": -0.6, "rev-vdW-DF2": -0.7, "RPBE": -0.55, "ωB97M-V on a cluster": -0.67}, "agreement": "The slab's 3 methods with dispersion agree on the sign, and span 0.10 eV, or 14% of r²SCAN+rVV10's value. RPBE, without dispersion, has the same sign as r²SCAN+rVV10.", "zero_point_term_to_add_eV": {"r²SCAN+rVV10": -0.13}}, {"quantity": "desorption energy of what leaves", "definition": "The energy of the products apart less that of the path's end. It includes the surface's relaxation afterwards, and no barrier to it was searched for.", "eV": {"r²SCAN+rVV10": 0.05, "CCSD(T) on a cluster": 0.06, "HSE06-D3(BJ)": 0.07, "rev-vdW-DF2": 0.06, "RPBE": -0.06, "ωB97M-V on a cluster": 0.06}, "agreement": "The slab's 3 methods with dispersion agree on the sign, and span 0.02 eV. RPBE, without dispersion, has the opposite sign to r²SCAN+rVV10.", "zero_point_term_to_add_eV": {"r²SCAN+rVV10": -0.06}}], "rate_constants": {"about": "log₁₀ of rates in s⁻¹ over one saddle at one site, by harmonic transition-state theory. Each takes its method's energies, and r²SCAN+rVV10's quantum vibrations of the atoms that the zero-point terms cover, with those under 50 cm⁻¹ raised to that. The spread is that of the methods with dispersion. It isn't the whole error, since tunnelling, other paths, anharmonic motion and the other atoms' entropy are left out. None is given where a barrier is too low for the theory, or from a molecule that the method binds by under 3kT. They haven't been checked against measurements, and aren't rates of growth or etching.", "tables": [{"of": "From the surface before the step over the saddle.", "rates": [{"celsius": 100, "log10_per_second": {"r²SCAN+rVV10": -9.6, "CCSD(T) on a cluster": -13.0, "HSE06-D3(BJ)": -10.8, "rev-vdW-DF2": -9.0, "RPBE": -12.2, "ωB97M-V on a cluster": -12.2}, "spread_in_decades": 4.0}, {"celsius": 200, "log10_per_second": {"r²SCAN+rVV10": -5.2, "CCSD(T) on a cluster": -7.9, "HSE06-D3(BJ)": -6.2, "rev-vdW-DF2": -4.8, "RPBE": -7.2, "ωB97M-V on a cluster": -7.3}, "spread_in_decades": 3.1}, {"celsius": 300, "log10_per_second": {"r²SCAN+rVV10": -2.4, "CCSD(T) on a cluster": -4.6, "HSE06-D3(BJ)": -3.1, "rev-vdW-DF2": -2.0, "RPBE": -4.0, "ωB97M-V on a cluster": -4.0}, "spread_in_decades": 2.6}, {"celsius": 400, "log10_per_second": {"r²SCAN+rVV10": -0.3, "CCSD(T) on a cluster": -2.2, "HSE06-D3(BJ)": -1.0, "rev-vdW-DF2": 0.0, "RPBE": -1.8, "ωB97M-V on a cluster": -1.8}, "spread_in_decades": 2.2}]}]}, "notes": ["A separate search over sites and conformers found no product of this equation alone that lies more than 0.05 eV below this path's.", "HSE06-D3(BJ)'s exact exchange is on VASP's coarser grid (PRECFOCK = Fast). "], "states": {"about": "All of these are r²SCAN+rVV10's, unless a key names another method. An atom's number is its place in the cell, and a bonded neighbour is any atom within about 1.3 times the sum of the covalent radii, which at a saddle can be a mere contact. Energies count from the surface before the step, with any arriving gas far away. An imaginary wavenumber is from DFT's curvature along a direction that the optimiser's model gave, so its size is roughly a lower limit. Stiff vibrations are the harmonic ones above 1300 cm⁻¹, of the atoms around the reacting bonds alone. A slab's gap and edges are those of the whole thin slab at its k-points, surface states and underside included, so they aren't the material's own. Where a molecule has no bound empty level, its LUMO is a state of its box. The dipole is the whole cell's, and is positive where its positive end is on top. Bader's charges are from VASP's smooth valence density, in basins that critic2 found, and in tests lay up to 0.23 e from those of our DFT code (about 6% of Si's, and 10% of H's). ", "in_order": [{"state": "the surface before the step", "is": "a minimum", "energy_eV": 0.0, "lengths_Å": {"H102–H115": 4.9, "Si112–O105": 3.37, "O105–H102": 0.97, "Si112–H115": 1.48}, "stiff_vibrations_per_cm": [2196, 2234, 2247, 3758], "bonded_neighbours_Å": {"H102": "O105 0.97", "O105": "H102 0.97, Si81 1.62", "Si112": "H114 1.48, H115 1.48, H113 1.49, O98 1.63", "H115": "Si112 1.48"}, "bader_charges_e": {"H102": 0.7, "O105": -1.5, "Si112": 2.78, "H115": -0.64}, "gap_eV": {"r²SCAN+rVV10": 6.6, "HSE06-D3(BJ)": 7.51}, "band_edges_from_the_vacuum_eV": {"r²SCAN+rVV10": {"highest_filled": -8.12, "lowest_empty": -1.52}, "HSE06-D3(BJ)": {"highest_filled": -8.86, "lowest_empty": -1.35}}, "dipole_e_Å": 0.0}, {"state": "the path's start", "is": "a minimum", "energy_eV": 0.0, "lengths_Å": {"H102–H115": 2.67, "Si112–O105": 3.39, "O105–H102": 0.96, "Si112–H115": 1.48}}, {"state": "the saddle", "is": "a saddle", "energy_eV": 1.64, "lengths_Å": {"H102–H115": 1.12, "Si112–O105": 1.92, "O105–H102": 1.14, "Si112–H115": 1.65}, "angles_deg": {"O105–H102–H115": 136, "Si112–H115–H102": 82, "H102–O105–Si112": 70, "H115–Si112–O105": 72}, "imaginary_wavenumber_per_cm": 1180, "stiff_vibrations_per_cm": [1302, 1727, 1953, 2058, 2199], "bonded_neighbours_Å": {"H102": "O105 1.14, Si112 1.87", "O105": "H102 1.14, Si81 1.66, Si112 1.92", "Si112": "H113 1.48, H114 1.51, H115 1.65, H102 1.87, O98 1.65, O105 1.92", "H115": "Si112 1.65"}, "bader_charges_e": {"H102": 0.54, "O105": -1.53, "Si112": 2.9, "H115": -0.57}, "gap_eV": {"r²SCAN+rVV10": 5.65, "HSE06-D3(BJ)": 6.42}, "dipole_e_Å": -0.14}, {"state": "the path's end", "is": "a minimum", "energy_eV": -0.7, "lengths_Å": {"H102–H115": 0.75, "Si112–O105": 1.64, "O105–H102": 4.19, "Si112–H115": 3.78}, "stiff_vibrations_per_cm": [2179, 2298, 4356], "bonded_neighbours_Å": {"H102": "H115 0.75", "O105": "Si81 1.62, Si112 1.64", "Si112": "H113 1.47, H114 1.49, O98 1.64, O105 1.64", "H115": "H102 0.75"}, "bader_charges_e": {"H102": 0.02, "O105": -1.62, "Si112": 2.94, "H115": -0.02}, "gap_eV": {"r²SCAN+rVV10": 6.61, "HSE06-D3(BJ)": 7.55}, "dipole_e_Å": -0.01}, {"state": "the surface after the step", "is": "a minimum", "lengths_Å": {"Si112–O105": 1.64}, "stiff_vibrations_per_cm": [2182, 2286], "bonded_neighbours_Å": {"O105": "Si81 1.62, Si112 1.64", "Si112": "H113 1.47, H114 1.49, O98 1.64, O105 1.64"}, "bader_charges_e": {"O105": -1.62, "Si112": 2.94}, "gap_eV": {"r²SCAN+rVV10": 6.56, "HSE06-D3(BJ)": 7.49}, "band_edges_from_the_vacuum_eV": {"r²SCAN+rVV10": {"highest_filled": -8.04, "lowest_empty": -1.47}, "HSE06-D3(BJ)": {"highest_filled": -8.79, "lowest_empty": -1.29}}, "dipole_e_Å": -0.01}, {"state": "the leaving gas", "is": "a molecule of H₂", "lengths_Å": {"H102–H115": 0.74}, "stiff_vibrations_per_cm": [4387], "bonded_neighbours_Å": {"H102": "H115 0.74", "H115": "H102 0.74"}, "bader_charges_e": {"H102": 0.0, "H115": 0.0}, "homo_lumo_gap_eV": {"r²SCAN+rVV10": 10.86, "HSE06-D3(BJ)": 11.46}}]}, "structures": {"about": "Positions in Å of the reacting groups and the atoms that hold them, with the vacuum along +z. The slab is periodic in its plane, so two bonded atoms may be printed a cell apart. The minima and saddles are r²SCAN+rVV10's.", "the path's start": "Si81 5.06 12.24 12.77; O98 1.25 11.26 13.83; H102 4.93 10.55 14.24; O105 4.87 11.52 14.21; Si112 1.70 11.21 15.40; H113 0.50 10.98 16.24; H114 2.29 12.53 15.75; H115 2.69 10.13 15.63", "the saddle": "Si81 5.00 12.35 12.73; O98 1.56 11.27 13.85; H102 4.28 10.55 14.30; O105 4.58 11.65 14.18; Si112 2.81 11.52 14.91; H113 2.53 11.23 16.34; H114 2.79 13.03 14.95; H115 3.40 9.99 14.71", "the path's end": "Si81 4.97 12.36 12.73; O98 1.79 11.22 13.84; H102 2.73 8.00 15.15; O105 4.51 11.65 14.12; Si112 3.04 11.58 14.85; H113 3.12 10.57 15.91; H114 2.72 12.92 15.40; H115 1.99 7.96 15.21"}, "run_times": ["search for the lowest product with the learned potential PET-MAD and D3(BJ), 2 runs (115 to 137 atoms): 382 to 790 s each on 16 vCPUs (AMD EPYC).", "first guesses at the step's saddles with the learned potential PET-MAD and D3(BJ), 2 runs (115 to 137 atoms): 401 to 559 s each on 16 vCPUs (AMD EPYC, Intel Xeon).", "relaxations with a learned potential, and not DFT, 2 runs (113 to 115 atoms): 38 to 50 s each on one shared H100.", "checks of the proposed structures with the learned potential PET-MAD and D3(BJ), 3 runs (115 to 137 atoms): 27 to 105 s each on 8 vCPUs (AMD EPYC, Intel Xeon).", "search for the step's paths with the learned potential PET-MAD and D3(BJ) (115 atoms): 2,966 s on 16 vCPUs (AMD EPYC).", "searches for saddles and their ends with a learned potential, and not DFT, 3 runs (115 atoms): 26 to 120 s each on one shared H100.", "single points of a molecule or a capped cluster in HSE06-D3(BJ), ωB97M-V, r²SCAN+rVV10, in a triple-zeta basis, in PySCF, 5 runs (2 to 12 atoms): 4 to 71 s each on 8 vCPUs (AMD EPYC, Intel Xeon).", "CCSD(T) of a molecule or a capped cluster in a triple-zeta basis, with MP2 in a quadruple-zeta one, in PySCF, 5 runs (2 to 12 atoms): 4 to 53 s each on 8 vCPUs (AMD EPYC, Intel Xeon)."]}